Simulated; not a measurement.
{"formula": "CoSb2O6", "space_group": "P4_2/mnm", "property": "the elastic constants, and the bulk, shear and Young's moduli, in a hybrid", "method": {"name": "small strains in a hybrid, starting from the crystal as relaxed in r²SCANh", "program": "dft", "run_in": "r²SCANh", "as_run": ["The DFT code strained the relaxed crystal in r²SCANh. Its stresses aren't corrected for its coarse k-mesh, since we make no such correction for a magnetic insulator."], "in_general": "The crystal is strained slightly along each independent direction, in the hybrid that relaxed it and its own magnetic order. Each cell's atoms are relaxed on a coarse k-mesh, and r²SCAN's change of stress on a fine one corrects for that, except in a magnetic or correlated insulator, or where a strain nearly closes r²SCAN's gap. The moduli are Hill's means at 0 K. The DFT code relaxes the crystal and each strained cell's atoms, and gives the stresses. Our own scripts combine them and fit the constants."}, "notes": ["The DFT code strained the relaxed crystal in r²SCANh. Its stresses aren't corrected for its coarse k-mesh, since we make no such correction for a magnetic insulator."], "structure": {"cell": {"a": 4.651, "c": 9.281}, "sites": [["Co", "2a", 0, 0, 0], ["Sb", "4e", 0, 0, 0.3322], ["O", "4f", 0.3103, 0.3103, 0], ["O", "8j", 0.3011, 0.3011, 0.3266]], "relaxed_in": "r²SCANh", "starting_structure": "a measured one from the Crystallography Open Database"}, "values": {"bulk_modulus_in_GPa": 209, "shear_modulus_in_GPa": 103, "Young's_modulus_in_GPa": 266}, "notes_on_the_results": {"notes": ["Elastic constants in GPa (atoms relaxed under strains of about 1%, x along a and y in the plane of a and b, averaged over magnetic domains): C₁₁ = 269, C₁₂ = 173, C₁₃ = 147, C₃₃ = 441, C₄₄ = 99.9, C₆₆ = 200.", "A polycrystal, by Hill's mean: bulk modulus 209 GPa, shear modulus 103 GPa, Young's modulus 266 GPa, Poisson's ratio 0.29."]}, "run_times": {"this_calculation": ["r²SCANh relaxation in a fixed cell for the elastic constants, 7 runs (36 atoms, 12 k-points, spin-polarised): from 93 s (3 steps) to 3.5 min (5 steps) on 16 vCPUs (Intel Xeon), summing to 18 min."]}}